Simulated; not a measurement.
{"formula": "V6MoFe", "space_group": "Cmmm", "property": "magnetic moments under pressure", "method": {"name": "r²SCAN, from cells of slightly less and more volume with the shape and atoms relaxed, at 0 K", "program": "dft", "known_error": "In our tests of r²SCAN on three strongly magnetic metals, the net moment's fall with pressure was within 12% of the measured one in two of them, but three times too small in YFe₂, and in 29 crystals whose d ln m/d ln V was 1 or more, another meta-GGA found no magnetic order in half, and typically differed by a factor of two in the rest."}, "notes": ["The remaining notes are on the crystal's structure and ground state.", "r²SCAN puts the magnetic metals Cr, Fe and Co too low in energy beside many of their compounds, so one that has been made can seem unstable, most of all where that element is among its competing phases.", "r²SCAN can give a metal moments that are too large, or that the real one lacks, and can choose the wrong order."], "caution": "The crystal's structure or ground state is in some doubt; see the notes after the results.", "values": {"log_moment_slope_with_log_volume": 9.31, "hydrostatic_bulk_modulus_GPa": 172}, "structure": {"cell": {"a": 5.921, "b": 8.538, "c": 4.156}, "sites": [["V", "4e", 0.25, 0.25, 0], ["V", "4h", 0.2535, 0, 0.5], ["V", "4j", 0, 0.2525, 0.5], ["Mo", "2a", 0, 0, 0], ["Fe", "2b", 0.5, 0, 0]], "relaxed_in": "r²SCAN", "starting_structure": "a calculated one from the Alexandria database"}, "ground_state": {"method": "r²SCAN", "program": "dft", "energy_above_hull_meV_per_atom": 32, "magnetic_order": "ferrimagnetic", "kind_of_order_is_decided_in_this_method": false}, "notes_on_the_results": {"notes": ["With 2% less and more volume (steps of 0.02 in ln V), and the shape and atoms relaxed, in the same magnetic order, the pressure changes by +3.60 and −3.27 GPa, which is a bulk modulus of 172 GPa. Each 1% of volume changes a by 0.28%, b by 0.40% and c by 0.32%.", "The integral of the spin density's size, which is 0.55 μB per atom, changes by −19.15% when squeezed and by +18.08% when stretched, so d ln m/d ln V is 9.31. The net moment changes by −0.071 and +0.102 μB per formula unit.", "The remaining notes are on the crystal's structure and ground state.", "The magnetic order is undecided, since the lowest states are too close to rank with confidence."]}, "run_times": {"this_property": ["r²SCAN relaxation in a fixed cell, 8 runs (8 atoms, 864 k-points, spin-polarised): from 11 s (2 steps) to 64 s (4 steps) on 16 vCPUs, summing to 4.1 min."]}}